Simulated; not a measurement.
{"formula": "BaNb2N4", "space_group": "Cc", "property": "effective masses", "method": {"name": "r²SCAN without spin–orbit coupling or phonons, as the bare bands' conductivity masses, averaged over each edge's carriers at 300 K", "program": "The DFT code and BoltzTraP2 26.3.1", "known_error": "We have no test on bands as narrow as its holes', whose masses depend strongly on the functional, and whose real carriers often hop as small polarons, while in our tests the electrons' masses of 12 semiconductors were 8% off HSE06's."}, "notes": ["A carrier's mass is the harmonic mean over directions.", "The distance to the next band is the least at one k-point, among the states within 0.1 eV of the edge.", "Coordinates of k are in the reciprocal axes of the conventional cell.", "The remaining notes are on the crystal's structure and ground state.", "The gap in r²SCAN is typically 20 to 30% too narrow, by our tests."], "caution": "The crystal's structure or ground state is in some doubt; see the notes after the results.", "structure": {"cell": {"a": 8.488, "b": 13.974, "c": 6.138, "beta": 131.95}, "sites": [["Ba", "4a", 0, 0.1119, 0], ["Nb", "4a", 0.0862, 0.434, 0.7218], ["Nb", "4a", 0.2708, 0.2239, 0.7625], ["N", "4a", 0.0292, 0.2394, 0.3504], ["N", "4a", 0.197, 0.4816, 0.5495], ["N", "4a", 0.2236, 0.3169, 0.9425], ["N", "4a", 0.2859, 0.0954, 0.912]], "relaxed_in": "r²SCAN", "starting_structure": "a calculated one from the Alexandria database"}, "values": {"electron_mass_mₑ": 1.8, "electron_masses_by_direction_mₑ": {"along b": 1.3, "at 13° from the normal to the bc plane": 1.6, "at 13° from c": 4.0}, "electron_density_of_states_mass_mₑ": 2.8, "effective_density_of_conduction_states_at_300_K_per_cm3": 1.2e+20, "conduction_bottom_at": "near k = (0.04, 0, 0.43)", "distance_to_the_next_conduction_band_eV": 0.0, "hole_mass_mₑ": 3.6, "hole_masses_by_direction_mₑ": {"along c": 1.9, "normal to the bc plane": 5.8, "along b": 6.5}, "hole_density_of_states_mass_mₑ": 3.7, "effective_density_of_valence_states_at_300_K_per_cm3": 1.8e+20, "valence_top_at": "Γ", "distance_to_the_next_valence_band_eV": 0.09}, "ground_state": {"method": "r²SCAN", "program": "dft", "energy_above_hull_meV_per_atom": 39, "magnetic_order": "none"}, "notes_on_the_results": {"notes": ["The remaining notes are on the crystal's structure and ground state.", "The crystal lies 39 meV per atom above another structure of this formula, one from the Materials Project in space group Pa-3."]}, "run_times": {"this_property": ["r²SCAN single point with band energies, 6 runs (14 atoms, 36 k-points): from 9 s (bands at 62 k-points) to 24 s (bands at 320 k-points) on 16 vCPUs (AMD EPYC), summing to 1.8 min.", "r²SCAN single point with band energies (14 atoms, 36 k-points, bands at 1 k-point): 12 s on 4 vCPUs (AMD EPYC).", "BoltzTraP2, band interpolation and Boltzmann transport (14 atoms, 5 bands, 624 irreducible k-points): 25 s on 4 vCPUs (AMD EPYC).", "Together these used 31 vCPU-minutes."]}}